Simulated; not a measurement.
{"formula": "K2AgCu2Cl6", "space_group": "C2/m", "property": "optical response and colour of a metal", "method": {"name": "r²SCAN+U+rVV10 (U = 3 eV on Cu)", "program": "dft", "known_error": "In our tests on 21 metals, its reflectance near 633 nm missed the measured one by 4 percentage points in the median, but by 19 to 28 in copper, TiN and AuAl₂, and in an earlier test by 38 in VN."}, "notes": ["The spectrum is that of independent particles, without local fields or spin–orbit coupling. The free electrons' damping isn't calculated, but taken as 0.1 eV. The transitions between bands are smeared by 0.1 eV, and their lifetimes, which would smooth peaks and dips, are left out.", "A reflectance is a flat surface's at normal incidence, and the colour is that of its mirror reflection in daylight. They and ε are means over polarisations. The film is free-standing and has that mean ε, and the sunlight is AM1.5G. The sphere is far smaller than the wavelength, and a value for a range is a mean over photon energy. The dip is the lowest clear local minimum from 390 to 750 nm, and its place is only rough.", "The lowest plasmon is taken as the first energy at which ε₁ rises through zero with an ε₂ under 2, or under 5 if that zero is sharp. The strongest peak of energy loss can lie far higher."], "caution": "The crystal's structure or ground state is in some doubt; see the notes after the results.", "structure": {"cell": {"a": 12.971, "b": 6.902, "c": 6.859, "beta": 117.29}, "sites": [["K", "4i", 0.2312, 0, 0.6959], ["Ag", "2a", 0, 0, 0], ["Cu", "4i", 0.4411, 0, 0.2855], ["Cl", "4i", 0.2531, 0, 0.1665], ["Cl", "8j", 0.0523, 0.2508, 0.2953]], "relaxed_in": "r²SCAN+U+rVV10 (U = 3 eV on Cu)", "starting_structure": "a calculated one from the Alexandria database"}, "values": {"unscreened_plasma_energy_of_free_electrons_eV": 1.43, "least_unscreened_plasma_energy_over_polarisations_eV": 0.18, "polarisation_of_plasmon_and_onset": "in the direction in which the crystal conducts best", "lowest_plasmon_eV": 1.25, "interband_onset_eV": 0.33, "width_of_clear_window_above_plasmon_eV": 0.0, "reflectance_percent": {"450 nm": 5, "550 nm": 9, "633 nm": 8, "650 nm": 10}, "permittivity_at_633_nm": {"ε1": 2.5, "ε2": 0.75}, "dip_in_reflectance": {"wavelength_nm": 470, "reflectance_percent": 5}, "interband_ε2": {"0.5 eV": 5.5, "0.75 eV": 2.7, "1 eV": 1.2, "1.25 eV": 0.67, "1.5 eV": 1.0, "2 eV": 0.68, "3 eV": 0.19, "5 eV": 1.1}, "colour_CIELAB": {"L*": 34, "a*": -4, "b*": 9, "C*": 10}, "sunlight_absorbed_by_an_opaque_piece_percent": 86, "daylight_through_a_10_nm_film_percent": 90, "width_of_hyperbolic_range_eV": 0.23, "absorption_of_a_small_sphere_in_water_um2_per_um3": {"400 to 700 nm": 4.9, "700 to 1350 nm": 7.9}, "mean_interband_ε2_from_800_to_2500_nm": 1.9}, "ground_state": {"method": "r²SCAN+U+rVV10", "program": "dft", "energy_above_hull_meV_per_atom": 58, "magnetic_order": "none"}, "notes_on_the_results": {"notes": ["The free electrons' plasma energy is 1.43 eV (2.3 along b, 0.9 along c and 0.2 perpendicular to the bc plane). The plasmon is given for light polarised in the direction in which the crystal conducts best. With the transitions between bands, the lowest plasmon lies at 1.25 eV, where that polarisation's ε₁ rises through zero and ε₂, with the free electrons' part, is 1.7.", "Up to 8 eV, the mean ε₂ of the transitions between bands has local peaks of 5.7 at 0.5 eV, 1.1 at 1.7 eV and 1.0 at 2.4 eV. For light polarised in the direction in which the crystal conducts best, the ε₂ of the transitions between bands first reaches 1 at 0.33 eV. It is over 1 at the plasmon, so no clear window, in which it would stay under 1, opens there.", "At 633 nm, depending on the polarisation, the reflectance runs from 4 to 12%, a contrast of 8 points.", "Between 0.5 and 5 eV, a small sphere of it in water absorbs with its most prominent peak at 0.80 eV, where its cross-section for each volume is 18 μm² per μm³ and ε is −2.7 + 1.9i for the polarisation that absorbs most. The sphere's plasmon needs ε₁ near −3.5 and a small ε₂.", "From 0.44 eV to 0.67 eV the crystal is hyperbolic: ε₁ is negative for one polarisation and positive for another, and in both larger in size than ε₂. The loss matters least at 0.45 eV, where ε is −18 + 8.2i along b and 4.0 + 1.9i nearly perpendicular to the bc plane. Its lower end is set by the positive ε₁, and just beyond it ε is 4.3 + 6.9i at 5° from a. Its upper end is set by the negative ε₁, and just beyond it ε is −5.5 + 5.7i along b.", "The remaining notes are on the crystal's structure and ground state.", "The ground state's Fermi level lies about 0.4 eV below a gap of about 2.5 eV, with 1 hole between them for every 11 atoms.", "The crystal comes out as a metal with its U, which suits insulators: a U favours moments, and an order of charges or orbitals that would open a gap can be missed."]}, "run_times": {"this_property": ["r²SCAN+U+rVV10 single point with independent-particle optics (11 atoms, 336 k-points, 135 bands, k·p interpolation between the k-points): 54 s on 16 vCPUs (Intel Xeon)."]}}